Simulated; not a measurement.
{"defect": "interstitial O", "place": "3.3 Å inside the electrode from interface 1", "stack": "amorphous Al₂O₃ between TaN(001) electrodes with 4.8 more O per nm²", "series": ["Interstitial O, in a stack of amorphous Al₂O₃ between TaN(001) electrodes with 4.8 more O per nm², by its depth", "Interstitial O inside the electrode, for amorphous Al₂O₃ between electrodes, by the electrode"], "model": "The clean cell has 327 atoms and an area of 126 Å², with sides of 11.2 and 11.2 Å. It repeats the electrode and the oxide with no vacuum, so it's a shorted capacitor with two interfaces, whose outer planes of metal are 19.5 Å apart. The electrode is 5 atomic planes of stoichiometric rock-salt TaN(001). It has r²SCAN's lattice. The oxide has 6 O atoms beyond its formula for each interface. So thin a glass lies partly in layers along the electrodes. In r²SCAN this glass's bands lie about 0.4 eV higher in its middle than near its faces, which a charged defect feels, and which the given edges average out. The learned potential PET-MAD melted the oxide and cooled it over 19 ps to its bulk's density, with springs that kept the electrode whole and the layers from mixing. r²SCAN took the lowest of 3 such stacks, tried 28 local disturbances on it (none of the last round lowered it by over 0.06 eV), and relaxed its atoms and period. It is one model, and a real interface has many structures. A barrier comes from a straight line through the oxide's inner potentials, extended towards the metal, though in a glass they can bend. ", "method": "Plane-wave PAW DFT, with waves that fade out about a cutoff of 510 eV and end at 561, a shifted 2×2×1 k-mesh and 0.2 eV of Gaussian smearing, extrapolated to none. The meta-GGA r²SCAN relaxed all the atoms. The screened hybrid HSE06, the meta-GGA LAK and the GGA PBEsol are single points on its structures. Each functional's last run had a search for lower electronic states, and a free spin unless a note says otherwise. A hybrid gives the oxide the widest gap of these, and is the least suited to the metal. The learned potential PET-MAD tried it in 14 voids of this region, and relaxed 30 more starts around the best. r²SCAN relaxed 5 of the resulting forms. Before r²SCAN's lowest form was chosen, another learned potential relaxed 64 distortions of the best so far, and r²SCAN relaxed 3 of the new forms that it gave. The lattice is the clean stack's. Every formation energy includes r²SCAN's step to a 4×4×1 mesh, which is −0.06 eV. The oxide's band edges are its bulk's in the same functional, lined up by the potential at its inner atoms. A glass's lie in the tails of its bands. The cell is neutral, so any charge on the defect comes from the electrodes, whose Fermi level sets it. Every value is for this cell's 8.0 × 10¹³ defects per cm², with no correction to a lone defect. Inside the oxide that density favours smaller charges, lowers a positive defect's levels and raises a negative one's. No value has vibrations or temperature.", "known_errors": "Against 10 measured barriers for electrons, in stacks with stoichiometric interfaces, HSE06 was 1.34 eV off on average (42% of their size), mostly too low. That failed our check, as it did no better between like cases than predicting no change. Against 8 measured barriers for electrons, in stacks with oxidised interfaces, HSE06 was 0.80 eV off on average (25% of their size), mostly too low. That failed our check, as it did no better between like cases than predicting no change. A defect's shift of the barrier had the measured sign in 9 of 9 cases in HSE06, as a median over sites, though 7 of those medians were under 0.1 eV. No formation energy or size of a shift was checked. Where this model's barriers differ from a real gate's, a defect inside the oxide can take another charge there, and its energy differs by about its charge times that. In r²SCAN, doubling the cell's area (at one k-point) lowered the formation energies of charged defects inside the oxide by 0.07 to 0.21 eV in HfO₂ (four cases, averaging 3.5% of their mean size) and by 0.4 to 0.5 eV in SiO₂ (three, 23%). It moved two in amorphous Al₂O₃ by −0.1 and +0.7 eV, the second of which had rebuilt the small cell's glass, and two at an interface by up to 0.06 eV. A harder search, from other random starts, agreed within 0.02 eV in 22 of 23 sampled cases, and lowered one O vacancy in a glass by 1.4 eV (23%). Both used only PET-MAD. Further starts from another learned potential lowered 5 of 50 cases by over 0.1 eV, by a median of 0.4 eV (19%) and up to 4.8, and the method says whether this case had those. No search annealed, so a lower form can still be missed, above all in a glass.", "conventions": "A formation energy exchanges atoms with O₂ molecules. Edges and peaks count from the Fermi level, and the near atoms' places from the defect, with z rising through the oxide from interface 1 to 2. The barrier runs from the Fermi level to the oxide's conduction edge. The bands' shift fades towards a far electrode because the two are shorted. The barrier's shift follows that of the bands back to the nearer interface, and a positive one raises the electrode's effective work function.", "formation_energy_eV": {"HSE06": -0.48, "LAK": -1.46, "r²SCAN": -0.99, "PBEsol": -0.24}, "shift_of_that_barrier_eV": {"HSE06": -0.01, "LAK": -0.01, "r²SCAN": -0.01, "PBEsol": -0.01}, "agreement_of_the_functionals": {"formation_energy": "the same sign in all, with a spread of 1.22 eV, or 154% of its mean size", "shift_of_the_barrier": "within 0.02 eV of zero in all, with a spread of 0.00 eV"}, "relaxed_structure": {"r²SCAN": {"bonds_angstrom": {"O328": {"Ta58": 2.02, "Ta88": 2.02, "Ta76": 2.03, "Ta100": 2.05}}, "broken_bonds_angstrom": {"N56–Ta88": 2.89, "Ta58–N80": 3.1, "N68–Ta100": 3.01, "Ta76–N98": 2.97}, "largest_move_of_a_host_atom_angstrom": {"within 5 Å": 0.59, "beyond": 0.35}, "near_atoms_angstrom": {"O328": [0.0, 0.0, 0.0], "Ta58": [1.28, -0.86, -1.3], "Ta88": [-0.95, -1.28, 1.23], "Ta76": [-1.27, 0.72, -1.42], "Ta100": [0.79, 1.22, 1.44], "N68": [0.86, 1.42, -1.56], "N98": [-1.46, 0.87, 1.54], "N80": [1.12, -0.94, 1.8], "N56": [-0.85, -1.41, -1.65], "Ta81": [3.12, -0.47, 0.99], "N90": [0.33, 3.23, 0.87], "Ta71": [2.87, 1.49, -1.08], "Ta67": [-2.83, -1.73, -0.88], "Ta66": [-0.5, -3.3, -0.89], "Ta87": [1.61, -2.87, 1.04], "N69": [-1.75, 2.82, -1.03], "N75": [-3.36, 0.41, -1.07]}}}, "other_minima_without_the_electronic_search": {"r²SCAN": [{"eV_higher": 0.05, "bonded_to": "four Ta"}, {"eV_higher": 0.11, "bonded_to": "four Ta"}, {"eV_higher": 0.38, "bonded_to": "four Ta"}, {"eV_higher": 0.41, "bonded_to": "four Ta"}, {"eV_higher": 0.87, "bonded_to": "four Ta"}]}, "electrons": {"HSE06": {"bader_charges": {"O328": -1.31, "Ta58": 1.81, "Ta88": 2.05, "Ta76": 2.33, "Ta100": 2.0}, "their_changes_from_the_clean_stack": {"Ta58": 0.09, "Ta88": 0.03, "Ta76": 0.07, "Ta100": 0.17}, "spin_on_the_near_atoms_muB": 0.0, "shift_of_the_oxide's_bands_eV_by_distance_from_that_interface": {"4 Å": 0.0, "7 Å": 0.02, "10 Å": 0.05, "13 Å": 0.07, "15 Å": 0.08}}, "LAK": {"bader_charges": {"O328": -1.3, "Ta58": 1.88, "Ta88": 2.11, "Ta76": 2.38, "Ta100": 2.06}, "their_changes_from_the_clean_stack": {"Ta58": 0.09, "Ta88": 0.02, "Ta76": 0.06, "Ta100": 0.16}, "spin_on_the_near_atoms_muB": 0.0, "shift_of_the_oxide's_bands_eV_by_distance_from_that_interface": {"4 Å": 0.0, "7 Å": 0.02, "10 Å": 0.04, "13 Å": 0.07, "15 Å": 0.07}}, "r²SCAN": {"bader_charges": {"O328": -1.27, "Ta58": 1.78, "Ta88": 2.01, "Ta76": 2.28, "Ta100": 1.97}, "their_changes_from_the_clean_stack": {"Ta58": 0.07, "Ta88": 0.03, "Ta76": 0.07, "Ta100": 0.15}, "spin_on_the_near_atoms_muB": 0.0, "shift_of_the_oxide's_bands_eV_by_distance_from_that_interface": {"4 Å": 0.0, "7 Å": 0.02, "10 Å": 0.04, "13 Å": 0.07, "15 Å": 0.07}}, "PBEsol": {"bader_charges": {"O328": -1.23, "Ta58": 1.69, "Ta88": 1.9, "Ta76": 2.15, "Ta100": 1.86}, "their_changes_from_the_clean_stack": {"Ta58": 0.06, "Ta88": 0.03, "Ta76": 0.07, "Ta100": 0.14}, "spin_on_the_near_atoms_muB": 0.0, "shift_of_the_oxide's_bands_eV_by_distance_from_that_interface": {"4 Å": 0.0, "7 Å": 0.01, "10 Å": 0.04, "13 Å": 0.06, "15 Å": 0.06}}}, "run_times": ["survey of an interstitial's places with the learned potential PET-MAD (328 atoms): 178 s on 16 vCPUs (AMD EPYC).", "search of the defect's forms with the learned potential PET-MAD (328 atoms): 530 s on 16 vCPUs (AMD EPYC).", "relaxation with r²SCAN, 10 runs (327 to 328 atoms): 197 to 1,706 s each on 16 vCPUs (AMD EPYC, Intel Xeon).", "single point with r²SCAN, 4 runs (327 to 328 atoms): 277 to 930 s each on 32 vCPUs (AMD EPYC).", "relaxations with a learned potential, and not DFT (328 atoms): 15 s on one shared H100.", "single point with HSE06, 2 runs (327 to 328 atoms): 200 to 240 s each on one H200.", "single point with LAK, 2 runs (327 to 328 atoms): 797 to 1,272 s each on 32 vCPUs (AMD EPYC).", "single point with PBEsol, 2 runs (327 to 328 atoms): 501 to 1,352 s each on 32 vCPUs (AMD EPYC)."]}